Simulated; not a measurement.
{"formula": "Ni2PdF6", "space_group": "P4_2/mnm", "property": "magnetic ordering temperature, exchange couplings and magnons", "method": {"name": "r²SCAN+U (U = 2.4 eV on Ni) fit to collinear orders' energies, with a classical Monte Carlo", "program": "The DFT code and UppASD 6.0.2", "known_error": "On oxides and fluorides with a U it was mostly too low, and came within a quarter of the measured ordering temperature for 7 of 9 in our first test but only 1 of 11 in a second, where it gave 0.1 to 2 times the measured one, and it was far too high for a ferromagnetic iodide."}, "notes": ["The couplings are from the energies of collinear orders, with the relaxed crystal held. 23 runs were made, in cells of up to 36 atoms. The k-meshes have 24 to 75 points.", "The magnons are from linear spin-wave theory without anisotropy.", "The Curie–Weiss temperature is much rougher than an ordering temperature, and can have the wrong sign where couplings compete.", "A coupling's neighbours are the number of such pairs that an atom of its first site has, on average.", "With the same couplings, quantum spins S would have mean-field and Curie–Weiss temperatures (S + 1)/S times as large as these classical ones.", "With a U the couplings and magnons may still be too strong. Classical spins order too low, which can hide that in the temperature.", "The remaining notes are on the crystal's structure and ground state.", "r²SCAN+U can choose the wrong magnetic order, or give one to a crystal that really has none."], "caution": "The crystal's structure or ground state is in some doubt; see the notes after the results.", "structure": {"cell": {"a": 4.788, "c": 9.483}, "sites": [["Ni", "4e", 0, 0, 0.3327], ["Pd", "2a", 0, 0, 0], ["F", "4f", 0.3166, 0.3166, 0], ["F", "8j", 0.296, 0.296, 0.3226]], "relaxed_in": "r²SCAN+U (U = 2.4 eV on Ni)", "starting_structure": "a calculated one from the Alexandria database"}, "values": {"neel_temperature_K": 85, "mean_field_temperature_K": 119, "curie_weiss_temperature_K": -147, "model_keeps_the_order": true, "magnon_bandwidth_meV": 36, "fastest_magnon_speed_km_per_s": 11, "slowest_magnon_speed_km_per_s": 6.3, "mean_spins_with_what_they_induce_μB": {"Ni": 2.0, "Pd": 2.0}, "chief_couplings": [{"pair": "Ni–Pd", "distance_Å": 3.16, "neighbours": 1, "spins": "parallel", "J_meV": 0.74}, {"pair": "Ni–Pd", "distance_Å": 3.74, "neighbours": 2, "spins": "opposed", "J_meV": -4.54}, {"pair": "Ni–Pd", "distance_Å": 3.74, "neighbours": 2, "spins": "opposed", "J_meV": -3.77}, {"pair": "Ni–Pd", "distance_Å": 5.73, "neighbours": 4, "spins": "parallel", "J_meV": -0.18}, {"pair": "Ni–Pd", "distance_Å": 6.33, "neighbours": 1, "spins": "parallel", "J_meV": -0.17}, {"pair": "Ni–Ni", "distance_Å": 3.17, "neighbours": 1, "spins": "parallel", "J_meV": -2.54}, {"pair": "Ni–Ni", "distance_Å": 3.73, "neighbours": 4, "spins": "opposed", "J_meV": -4.63}, {"pair": "Ni–Ni", "distance_Å": 5.74, "neighbours": 4, "spins": "parallel", "J_meV": -0.03}, {"pair": "Ni–Ni", "distance_Å": 6.77, "neighbours": 2, "spins": "parallel", "J_meV": -0.22}, {"pair": "Pd–Pd", "distance_Å": 5.83, "neighbours": 8, "spins": "opposed", "J_meV": 0.08}, {"pair": "Pd–Pd", "distance_Å": 6.77, "neighbours": 2, "spins": "parallel", "J_meV": -2.17}]}, "ground_state": {"method": "r²SCAN+U", "program": "dft", "energy_above_hull_meV_per_atom": 16, "magnetic_order": "antiferromagnetic"}, "notes_on_the_results": {"notes": ["They are fitted to E = −Σ J e·e over pairs of unit vectors, so a positive J favours parallel spins. There are 16 couplings, out to 6.8 Å, which take in those of longer bonds. Of the couplings, 5 are too small to tell from none, and taken as none. The fit has no separate term for 2 bonds within that reach, the shortest at 6.77 Å, so their couplings are either missing or taken in by others. The fit misses the energies by 0.03 meV per spin, where those energies span 34 meV per spin.", "All of one atom's couplings add up to: Ni +31.9, Pd +28.0 meV. In such a sum each counts as positive where it favours this order. In the model, parallel spins lie 34 meV per spin above this order, with the structure held.", "In the model this order is stable against every small turn, so no spiral, canting or other order lies lower.", "The remaining notes are on the crystal's structure and ground state.", "The crystal has moments on Pd, which has no U, and in our tests on such compounds the gap in r²SCAN+U was typically a third of HSE06's."]}, "run_times": {"this_property": ["r²SCAN+U single point, 12 runs (spin-polarised): from 14 s (18 atoms, 75 k-points) to 41 s (36 atoms, 32 k-points) on 4 vCPUs (AMD EPYC), summing to 5.3 min.", "r²SCAN+U single point, 11 runs (36 atoms, spin-polarised): from 12 s (24 k-points) to 34 s (36 k-points) on 16 vCPUs (AMD EPYC), summing to 3.4 min.", "UppASD, classical Heisenberg Monte Carlo temperature scan with the model's ground state and spin waves (6 spins and 72 couplings per cell, supercells of some thousands of spins): 46 s on 16 vCPUs (AMD EPYC).", "Together these used 88 vCPU-minutes."]}}